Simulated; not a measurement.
{"formula": "KNa2ScI6", "space_group": "R3", "property": "electric field gradients and quadrupole couplings", "method": {"name": "r²SCAN+rVV10", "program": "dft", "known_error": "In our tests on 74 crystals, 83 quadrupole couplings of various elements lay typically 10% from the measured ones, and within 25% four times in five, though small ones can be far off."}, "notes": ["The gradients are for atoms at rest. Vzz is the tensor's principal value of largest size. A coupling is the size of eQVzz/h, for the isotope's tabulated quadrupole moment Q (Stone, IAEA, INDC(NDS)-0833, 2021). A site's number counts its element's sites in the structure's order.", "Spin–orbit coupling is left out, which can move the gradients at and beside I. In our tests it moved some heavy elements' by next to nothing, and Bi's in Bi₂Se₃ by over half.", "The remaining notes are on the crystal's structure and ground state.", "The gap of a halide in r²SCAN+rVV10 is typically 25 to 35% too narrow, by our tests.", "With spin–orbit coupling a gap in r²SCAN+rVV10 is usually too narrow, so it needn't be nearer the real one than the gap without."], "structure": {"cell": {"a": 7.859, "c": 21.692}, "sites": [["K", "3a", 0, 0, 0], ["Na", "3a", 0, 0, 0.183], ["Na", "3a", 0, 0, 0.6968], ["Sc", "3a", 0, 0, 0.5109], ["I", "9b", 0.0285, 0.3584, 0.1027], ["I", "9b", 0.0542, 0.6947, 0.2584]], "relaxed_in": "r²SCAN+rVV10", "starting_structure": "a calculated one from the Alexandria database"}, "values": {"sites": {"K": {"Vzz_1e21_V_per_m2": 0.174, "asymmetry": 0.0, "isotope": "39K", "quadrupole_coupling_size_MHz": 0.254, "highest_NQR_line_MHz": 0.127}, "Na1": {"Vzz_1e21_V_per_m2": 0.155, "asymmetry": 0.0, "isotope": "23Na", "quadrupole_coupling_size_MHz": 0.389, "highest_NQR_line_MHz": 0.194}, "Na2": {"Vzz_1e21_V_per_m2": -0.08, "asymmetry": 0.0, "isotope": "23Na", "quadrupole_coupling_size_MHz": 0.202, "highest_NQR_line_MHz": 0.101}, "Sc": {"Vzz_1e21_V_per_m2": -0.156, "asymmetry": 0.0, "isotope": "45Sc", "quadrupole_coupling_size_MHz": 0.827, "highest_NQR_line_MHz": 0.177}, "I1": {"Vzz_1e21_V_per_m2": 20.9, "asymmetry": 0.51, "Vzz_axis": "towards a neighbouring Sc", "isotope": "127I", "quadrupole_coupling_size_MHz": 348, "highest_NQR_line_MHz": 99.9}, "I2": {"Vzz_1e21_V_per_m2": 18.6, "asymmetry": 0.55, "Vzz_axis": "towards a neighbouring Sc", "isotope": "127I", "quadrupole_coupling_size_MHz": 310, "highest_NQR_line_MHz": 88.3}}}, "ground_state": {"method": "r²SCAN+rVV10", "program": "dft", "energy_above_hull_meV_per_atom": 40, "magnetic_order": "none"}, "notes_on_the_results": {"notes": ["By Löwdin's projections, I1's p orbital along the axis of Vzz holds 1.76 electrons, and the two across it 1.90 each on average; I2's p orbital along the axis of Vzz holds 1.75 electrons, and the two across it 1.90 each on average. These counts move charge from anions to cations, so they compare only between sites with like neighbours, and to about 0.03 electron. In our tests an imbalance of under 0.2 electron followed the gradient poorly."]}, "run_times": {"this_property": ["r²SCAN+rVV10 single point with electric field gradients (10 atoms, 100 k-points): 44 s on 4 vCPUs (Intel Xeon).", "r²SCAN+rVV10 single point (10 atoms, 100 k-points): 51 s on 4 vCPUs (Intel Xeon).", "Together these used 6.3 vCPU-minutes."]}}